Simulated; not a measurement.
{"formula": "SiTe2", "space_group": "P-3m1", "property": "surface energy and work function", "of": {"face": "(0 0 0 1)", "termination": "Te, with Si at 1.61 Å beneath it as cut"}, "method": {"name": "r²SCAN+rVV10 on a slab", "program": "dft", "known_error": "In our r²SCAN tests, work functions were 0.2 eV too low on average and up to 0.7 (37 faces of 16 crystals), and five elements' mean surface energies within 21% of measurement; compounds' are untested."}, "notes": ["The surface stress is rough: in our test on one face of a metal, it went from 0.8 to 1.9 N/m with the mesh and the thickness.", "Layers, chains or molecules can stay where the learned potential left them, with forces under the limit, so the outer atoms' moves are unsure.", "The cut breaks no bond between nearest neighbours.", "The slab is bare and stoichiometric. A learned potential (PET-OMat) chose its cut and starting positions, from which r²SCAN+rVV10 relaxed it. A reconstruction may have been missed, and no other thickness was tried.", "The values leave out spin–orbit coupling.", "The remaining notes are on the crystal's structure and ground state.", "A real form can lie above another if it is made at high pressure or temperature. DFT can also misrank two forms, as r²SCAN puts rutile above anatase, and hcp Co above bcc."], "structure": {"cell": {"a": 3.788, "c": 6.74}, "sites": [["Si", "1a", 0, 0, 0], ["Te", "2d", "1/3", "2/3", 0.2386]], "relaxed_in": "r²SCAN+rVV10", "starting_structure": "a calculated one from the Materials Project", "slab": {"atoms": 6, "thickness_A": 13.5, "surface_cell": {"a": 3.79, "b": 3.79, "gamma": 120.0}}}, "values": {"surface_energy_J_per_m2": 0.16, "cleavage_energy_meV_per_A2": 19.4, "work_function_eV": 5.07, "tensile_surface_stress_averaged_over_directions_N_per_m": 0.1, "outer_atoms_move_out_from_slab_middle_A": {"Te": 0.04}}, "ground_state": {"method": "r²SCAN+rVV10", "program": "dft", "energy_above_hull_meV_per_atom": 122, "magnetic_order": "none"}, "notes_on_the_results": {"notes": ["The remaining notes are on the crystal's structure and ground state.", "The crystal lies 122 meV per atom above another structure of this formula, one built by analogy with a form of SiS₂, in space group P2_1/c, whose strongest bonds, judged by their lengths, form a three-dimensional network."]}, "run_times": {"this_property": ["The learned potential PET-OMat, first guess at the structure, which DFT may not use (3 atoms): 10 s on 4 vCPUs (AMD EPYC).", "The learned potential PET-OMat, screening and relaxations of candidate slabs, 3 runs (at most 112 atoms): from 38 s (1 face) to 97 s (12 faces) on 16 vCPUs (Intel Xeon), summing to 2.9 min.", "r²SCAN+rVV10 relaxation in a fixed cell (6 atoms, 100 k-points, cell with vacuum, 3 steps): 17 s on 4 vCPUs (AMD EPYC).", "r²SCAN+rVV10 relaxation in a fixed cell, 2 runs (cell with vacuum, 8 steps): 5.8 min (18 atoms, 50 k-points) and 6.0 min (27 atoms, 30 k-points) on 16 vCPUs.", "r²SCAN+rVV10 single point, 3 runs: from 5 s (3 atoms, 2,250 k-points) to 23 s (3 atoms, 2,310 k-points) on 4 vCPUs (AMD EPYC), summing to 34 s.", "r²SCAN+rVV10 single point, 3 runs: from 13 s (3 atoms, 2,625 k-points) to 1.9 min (27 atoms, 75 k-points, cell with vacuum) on 16 vCPUs (AMD EPYC), summing to 2.8 min.", "Together these used 4.7 vCPU-hours.", "These runs were for 3 cuts of its faces together."]}}